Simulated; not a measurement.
{"property": "capture of carriers at a defect's level", "host": "wurtzite AlN", "formula": "AlN", "space_group": "P6_3mc", "defect": "Na on a site of Al", "symbol": "Na_Al", "level": "(0/-1)", "series": ["Capture at the levels of Na_Al in wurtzite AlN", "Capture at the (0/-1) level of Na_Al in wurtzite AlN, alone and with a neighbouring defect", "Capture at the (0/-1) level of defects on a site of Al in wurtzite AlN", "Capture at the (0/-1) level of Na on a cation's site, in several hosts"], "method": "Every value is calculated by DFT, and not measured, in our plane-wave PAW DFT code. Each is under its method's name: the screened hybrid HSE06; DD-r²SCAN, which is r²SCAN with a share of 1/ε∞ = 0.236 of unscreened exact exchange; the middle-range hybrid HISS; or plain r²SCAN, whose gap is too narrow. The cell has 160 sites, on r²SCAN's lattice, with one mean-value k-point and smooth cutoffs centred on 480 eV (HSE06 and HISS) and 510 eV (DD-r²SCAN and r²SCAN). Each charge's start came from a search of many sites, shapes and spins in r²SCAN and HSE06. HSE06 relaxed those starts. To find two states that a downhill path joins, one charge's structure is then given the other charge and relaxed. Each method relaxed both states at those spins, and followed each along the line through the minima, with closed shells kept unpolarised. Lower electronic states were searched for at both minima's structures, and not at the other points. The points take a looser SCF tolerance than the default, which moved a test's energy by under 0.2 meV. Where the carrier leaves its orbital on the defect, the difference of the two curves is extended as a straight line. Levels have Kumagai and Oba's correction (Phys. Rev. B 89, 195205), and count from that method's own band edges. The ions beyond the cell are added, as a second vibration that a point charge displaces, to the relaxation energies, Huang–Rhys factors, light, barriers and cross-sections. Cross-sections follow Alkauskas, Yan and Van de Walle (Phys. Rev. B 90, 075202), on each method's anharmonic curves. All take HSE06's electron–phonon coupling with the bands within 26 meV of the edge, uncorrected for the cell's charge, and a point charge's Sommerfeld factor at HSE06's harmonic mean mass. That analysis is by our own code. There is no spin–orbit coupling, dispersion term, vibrational entropy or narrowing of the gap by vibrations.", "lab_check": {"result": "This kind missed most of the marks that were set before it was compared with measurements. Only its levels passed. The figures are HSE06's, mostly for Si, Ge and GaN, and no gate oxide or silicon nitride was checked.", "levels": "Passed in HSE06 and DD-r²SCAN, and missed in the other two. 55 of 57 were found, and missed by 0.13 eV on average (10% of the gap), and by up to 0.67. DD-r²SCAN's missed by 0.13, HISS's by 0.18 and r²SCAN's by 0.28. Differences within a host missed by 0.14 eV, which is 90% of their mean size, though those over 0.2 eV had the right sign in 93% of pairs. The only three in oxides (Ga₂O₃ and ZnO) were all about 0.4 eV too shallow (34 to 71% of their depth). HSE06's gaps of GaN and AlN are 8% too narrow, and the other hybrids' 5 to 16% too wide. Oxides' gaps may be further off.", "relaxation_energies": "Missed. 20 were too large by 0.17 eV on average (53% of the measured mean), as an offset and not a factor, and the other hybrids' were larger still. In GaN about 0.07 eV of that comes from how the measured ones are defined. Changes within a host were good to 28%, and those over 0.1 eV had the right sign in 96% of pairs. Ten phonon energies were 37% too low, largely as they leave out the ions beyond the cell.", "light": "Missed. All 16 energies were too low, by 0.45 eV on average (17%; DD-r²SCAN's missed by 12% and HISS's by 11%) and by up to 1.3 in ZnO, though changes over 0.2 eV within a host all had the right sign. Ten widths in GaN were within 11% on average, but their order was unreliable.", "cross_sections": "Missed badly. 30 of 44 got a value. The 16 that release under three times their relaxation energy were off by a median factor of 10, and by up to 10⁵. The other 14 were off by a median factor of about 6,000, and by up to 10¹⁰ or more, nearly all too low, as were all 7 at attractive centres.", "barriers": "Missed. The cross-sections' own had a value for only 11, which missed by 0.02 eV on average, or as much as their size. Of the 16 classical barriers on the curves, 8 were under 0.1 eV, and the rest were 0.12 to 2.3 eV. So a high barrier or a small cross-section here doesn't show that the real capture is slow."}, "known_error": "A random sample, of 69 levels of 25 defects, was repeated in HSE06 in a cell about twice as large, at one k-point. In gaps over 2 eV the levels moved by 0.3% of the gap on average, the relaxation energies by 1.5% of their mean and the barriers by 5% of theirs. In narrower gaps those were 1.3%, 7% and 27%, the last mostly in a few cases. Cross-sections typically moved under twofold, but at worst by over 10⁵ (in Ge). By the later, fuller set of those repeats, about one in nine distances between the minima, and one in seven Huang–Rhys factors, moved by 10% or more. Searching 26 crossings in all coordinates changed their barriers by about 20% of their mean, and lowered 5 by over 0.1 eV. In a small cell, VASP's HSE06 repeated 172 sums of the two relaxation energies to 0.3% of their mean in the wider gaps, and to 0.5% in the narrower. In one more it ended in another electronic state, and was 55% higher. A barrier that rests on an extended curve is rough. Searching 47 defects again, with three times the random moves, found a state that was over 0.1 eV lower at 5 of their 154 stable charges (3%), all in oxides.", "definitions": "Q is the mass-weighted distance along the straight line from the higher charge's minimum (x = 0) to the lower's (x = 1). A charge's relaxation energy is its energy at the other's structure above its own minimum. Its phonon energy is from the cell's curvature along Q about that minimum, and its Huang–Rhys factor counts the phonons in its relaxation. A barrier on the curves is the least classical energy at which the two states meet, with the carrier at its band's edge. Tunnelling or a crossing off the line can make a real activation energy far lower, and a repulsive centre's field adds to it. Marcus's is (released − λ)²/4λ, for the mean relaxation energy λ, where the two are within twofold. A capture is inverted if it releases more than the final charge's relaxation energy. Light's energies are vertical ones, between the level and that band's edge. They're given where they lie in the gap and both charges keep the carrier on the defect, and don't show that it glows. A width is at half height, for a Gaussian. It takes one vibration along the line for all those in the cell, and so is narrower than they would give wherever soft and stiff ones both take part. A cross-section is for direct capture by many phonons alone, into one final structure, and is the coefficient over √(3kT/m), with the density-of-states mass. It leaves out capture through excited or hydrogen-like states, other vibrations, Auger capture and light, so a real one can be far larger. The carrier is taken to be in its band, though many oxides trap holes by themselves. A host's atom between the sites, with an empty site beside it, has sometimes just swung aside by about 1 Å, with its bonds whole. A small v is a vacancy.", "notes_with_values_in_HSE06_unless_they_name_another_method": ["Some of these results are doubtful; see the notes after them."], "band_gap_eV": {"HSE06": 5.59, "DD-r²SCAN": 6.65, "HISS": 6.62, "r²SCAN": 4.91}, "level_above_valence_band_eV": {"HSE06": 1.38, "DD-r²SCAN": 1.92, "HISS": 1.85, "r²SCAN": 0.95}, "distance_between_the_minima_u½Å": {"HSE06": 1.19, "DD-r²SCAN": 1.24, "HISS": 1.26, "r²SCAN": 0.94}, "longest_move_of_an_atom_Å": {"HSE06": 0.12, "DD-r²SCAN": 0.12, "HISS": 0.13, "r²SCAN": 0.09}, "part_of_each_relaxation_energy_from_ions_beyond_the_cell_eV": 0.2, "states": [{"charge": 0, "net_spin_μB": 2, "structure_in_HSE06": "One Na lies on a 4-fold site of Al, with 4 N at 2.15 to 2.21 Å.", "relaxation_energy_eV": {"HSE06": 0.61, "DD-r²SCAN": 0.77, "HISS": 0.86, "r²SCAN": 0.4}, "phonon_energy_meV": {"HSE06": 54, "DD-r²SCAN": 57, "HISS": 59, "r²SCAN": 48}, "Huang_Rhys_factor": {"HSE06": 9.4, "DD-r²SCAN": 12.0, "HISS": 13.0, "r²SCAN": 5.9}}, {"charge": -1, "net_spin_μB": 1, "structure_in_HSE06": "One Na lies on a 4-fold site of Al, with 4 N at 2.16 to 2.22 Å.", "relaxation_energy_eV": {"HSE06": 0.67, "DD-r²SCAN": 0.84, "HISS": 0.91, "r²SCAN": 0.42}, "phonon_energy_meV": {"HSE06": 59, "DD-r²SCAN": 62, "HISS": 63, "r²SCAN": 55}, "Huang_Rhys_factor": {"HSE06": 9.6, "DD-r²SCAN": 12.0, "HISS": 13.0, "r²SCAN": 5.7}}], "electron_capture": {"reaction": "Na_Al(0) + e⁻ → Na_Al(-1)", "centre": "neutral", "energy_released_eV": {"HSE06": 4.21, "DD-r²SCAN": 4.73, "HISS": 4.77, "r²SCAN": 3.96}, "barrier_rests_on_an_extended_curve_in": "HSE06, DD-r²SCAN, HISS and r²SCAN", "barrier_on_the_curves_eV": {"HSE06": "over 2.5", "DD-r²SCAN": "over 2.5", "HISS": "over 2.5", "r²SCAN": "over 2.5"}, "Marcus's_barrier_eV": {"HSE06": "over 2.5", "DD-r²SCAN": "over 2.5", "HISS": "over 2.5", "r²SCAN": "over 2.5"}, "emitted_light_eV": {"HSE06": 3.55, "DD-r²SCAN": 3.89, "HISS": 3.86, "r²SCAN": 3.54}, "its_width_at_0_K_eV": {"DD-r²SCAN": 0.55, "HISS": 0.6, "r²SCAN": 0.41}, "absorbed_light_that_frees_the_carrier_eV": {"HSE06": 4.82, "DD-r²SCAN": 5.49, "HISS": 5.63, "r²SCAN": 4.36}, "doubts_on_the_cross_section": "In HSE06 the capture releases over three times its relaxation energy, where one vibration gives far too little, and other routes usually take over. The coupling along the line is very weak, as it is where symmetry forbids it, so other vibrations, or a band just past the edge, may carry the capture. The coupling was taken at a minimum beyond the stretch over which the curves follow one orbital, so it may be another orbital's.", "direct_multiphonon_cross_section_at_300_K_cm²": {"HSE06": "under 1e-24", "DD-r²SCAN": "under 1e-24", "HISS": "under 1e-24", "r²SCAN": "under 1e-24"}, "in_HSE06": {"coupling_eV_per_u½Å": 0.0018, "coupling_taken_at": "Na_Al(-1)", "Sommerfeld_factor_at_300_K": 1.0}}, "hole_capture": {"reaction": "Na_Al(-1) + h⁺ → Na_Al(0)", "centre": "attractive", "energy_released_eV": {"HSE06": 1.38, "DD-r²SCAN": 1.92, "HISS": 1.85, "r²SCAN": 0.95}, "barrier_rests_on_an_extended_curve_in": "HSE06, DD-r²SCAN, HISS and r²SCAN", "barrier_on_the_curves_eV": {"HSE06": "0.2 to 0.5, by where the extension begins"}, "Marcus's_barrier_eV": {"HSE06": 0.22, "DD-r²SCAN": 0.39, "HISS": 0.26, "r²SCAN": 0.18}, "emitted_light_eV": {"HSE06": 0.77, "DD-r²SCAN": 1.15, "HISS": 0.99, "r²SCAN": 0.55}, "its_width_at_0_K_eV": {"DD-r²SCAN": 0.5, "HISS": 0.56, "r²SCAN": 0.4}, "absorbed_light_that_frees_the_carrier_eV": {"HSE06": 2.05, "DD-r²SCAN": 2.76, "HISS": 2.76, "r²SCAN": 1.36}, "doubts_on_the_cross_section": "The coupling was taken at a minimum beyond the stretch over which the curves follow one orbital, so it may be another orbital's. An attractive centre often captures much faster through its hydrogen-like states.", "direct_multiphonon_cross_section_at_300_K_cm²": {"DD-r²SCAN": 5.4e-19, "HISS": 8.7e-18, "r²SCAN": 4.1e-17}, "its_range_among_the_hybrids_in_decades": 1.2, "in_HSE06": {"coupling_eV_per_u½Å": 0.016, "coupling_taken_at": "Na_Al(-1)", "Sommerfeld_factor_at_300_K": 16.0}}, "agreement_between_methods": {"the_level_lies": {"in the gap's lower half": "HSE06, DD-r²SCAN, HISS and r²SCAN"}, "the_lower_barrier_on_the_curves_is": {"the hole's": "DD-r²SCAN, HISS and r²SCAN"}, "the_electron's_capture_is": {"inverted": "HSE06, DD-r²SCAN, HISS and r²SCAN"}, "the_hole's_capture_is": {"inverted": "HSE06, DD-r²SCAN, HISS and r²SCAN"}, "range_of_λ_among_the_hybrids_as_percent_of_its_mean": 32}, "atoms_in_HSE06": {"orbital_that_takes_the_carrier": "By Löwdin's projections at x = 0.5 and one k-point, which can make like atoms differ, it has 59% on N3 (mostly p), 7% on N1 (mostly p) and 7% on N2 (mostly p), and 3% on the half of the atoms that is furthest from the defect.", "bonds_and_near_distances_that_change_most_Å_from_0_to_-1": ["Al1–N3 1.909 → 1.815", "N3–Al2 1.882 → 1.802", "Al3–N3 1.887 → 1.810", "N3–Na1 2.205 → 2.158", "Al1–N5 1.881 → 1.919", "Al2–N6 1.877 → 1.914"], "columns": "atom | place at x = 0, in Å from the defect's middle | move to x = 1, in Å | moments at x = 0 and 1, in μB | Bader charges likewise", "nearest_atoms": ["Na1 | 0.00 0.00 0.00 | -0.04 0.01 0.05 | 0.06 0.03 | 0.81 0.81", "N1 | -1.79 -1.04 -0.60 | -0.02 0.00 0.00 | 0.04 0.01 | -2.39 -2.42", "N2 | -0.02 -0.01 2.20 | -0.02 0.01 0.06 | 0.06 0.02 | -2.38 -2.42", "N3 | 1.81 -1.09 -0.64 | -0.07 0.05 0.04 | 0.67 0.01 | -1.81 -2.42", "N4 | -0.03 2.11 -0.64 | 0.00 0.00 0.00 | 0.67 0.68 | -1.81 -1.80", "N5 | -0.04 -0.02 -2.98 | 0.00 0.00 -0.01 | 0.02 0.01 | -2.48 -2.48", "Al1 | 1.54 -0.94 -2.53 | 0.01 0.00 0.12 | 0.03 0.00 | 2.48 2.48", "Al2 | 3.15 0.00 0.10 | -0.06 -0.06 -0.04 | 0.03 0.00 | 2.48 2.48", "Al3 | 1.52 -2.80 0.09 | 0.02 0.09 -0.04 | 0.02 0.00 | 2.48 2.48", "N6 | 3.06 1.77 -0.53 | 0.01 0.00 0.00 | 0.00 0.00 | -2.48 -2.49", "N7 | 4.64 -0.93 -0.53 | 0.03 0.01 0.01 | 0.05 0.00 | -2.45 -2.49"]}, "curves_in_HSE06": {"columns": "x | Q in u½Å | the cell's energy in eV above its own minimum, of Na_Al(0) | of Na_Al(-1). Brackets mark a point that the curve leaves out, as one charge's electrons are changing their state there or before it, and a dash one that wasn't obtained.", "points": ["-2.34 | -2.79 | 2.585 | –", "-1.70 | -2.02 | 1.390 | –", "-1.10 | -1.31 | 0.596 | (1.252)", "-0.54 | -0.64 | 0.144 | (0.745)", "0.00 | 0.00 | 0.000 | (0.467)", "0.25 | 0.30 | 0.030 | 0.303", "0.50 | 0.60 | 0.119 | 0.143", "0.75 | 0.89 | 0.256 | 0.037", "1.00 | 1.19 | (0.408) | 0.000", "1.49 | 1.78 | (0.668) | 0.149", "1.98 | 2.36 | – | 0.609", "2.48 | 2.95 | – | 1.408", "2.99 | 3.56 | – | 2.608"]}, "host_crystal": {"primitive_cell_Å": ["3.1071 0.0000 0.0000", "-1.5536 2.6908 0.0000", "0.0000 0.0000 4.9789"], "supercell_matrix": [[-4, 0, 0], [1, -2, 2], [2, 5, 0]], "nearest_image_Å": 12.4, "means_over_directions_in_r²SCAN": {"optical_permittivity": 4.24, "static_permittivity": 8.23, "mean_longitudinal_optical_phonon_meV": 113}, "masses_of_one_band_and_valley_in_HSE06": {"electron": {"density_of_states": 0.3, "harmonic_mean": 0.3}, "hole": {"density_of_states": 1.6, "harmonic_mean": 0.64}}}, "notes_on_the_results": {"notes_with_values_in_HSE06_unless_they_name_another_method": ["This Na_Al(-1) lies 0.03 eV above the lowest that was found at that charge. The level between the two charges' lowest states is at 1.35 eV from the valence band's edge.", "In HSE06 the range of the hole's barrier includes an extension from a point at which two orbitals seem to mix, which tends to be too high.", "In HSE06 the carrier changes its orbital on the defect between the minima. The curves keep to one orbital, so barriers beyond that change are less sure.", "In r²SCAN the carrier moves to other atoms on the way to the conduction band, and the curves follow it. Its first orbital might give a lower barrier."]}, "run_times": ["HSE06 relaxation and search for lower electronic states in our DFT code, 3 runs (160 atoms): 17 to 30 s each on one H100.", "HSE06 in our DFT code: both charges' relaxations, the points of both curves, and the searches for lower electronic states (160 atoms): 127 s on one H100.", "HSE06 relaxation of the perfect supercell, and band edges in the primitive cell, in our DFT code (160 atoms): 16 s on one H200.", "HSE06 electron–phonon couplings with the band edges in our DFT code (160 atoms): 104 s on one H100.", "DD-r²SCAN in our DFT code: both charges' relaxations, the points of both curves, and the searches for lower electronic states (160 atoms): 171 s on one H100.", "DD-r²SCAN relaxation of the perfect supercell, and band edges in the primitive cell, in our DFT code (160 atoms): 17 s on one H200.", "HISS in our DFT code: both charges' relaxations, the points of both curves, and the searches for lower electronic states (160 atoms): 178 s on one H100.", "HISS relaxation of the perfect supercell, and band edges in the primitive cell, in our DFT code (160 atoms): 34 s on one H200.", "r²SCAN in our DFT code: both charges' relaxations, the points of both curves, and the searches for lower electronic states (160 atoms): 638 s on 32 vCPUs (AMD EPYC 9755).", "r²SCAN relaxation of the perfect supercell, and band edges in the primitive cell, in our DFT code (160 atoms): 12 s on one H200."]}